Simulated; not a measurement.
{"material": "amorphous Hf₆₀Al₂₀Zr₁₄Si₆ oxide", "nominal_atomic_percent": {"Al": 6.9, "Hf": 20.69, "O": 65.52, "Si": 2.07, "Zr": 4.83}, "how_its_cells_were_made": "The learned potential PET-MAD-S 1.6 cooled 6 melts of about 100 atoms (starting temperature 4200 to 4500 K) at 94 to 280 K/ps, with its pressure corrected to DFT's, to 45% of their starting temperature, and then to 300 K in a few ps. VASP, in r²SCAN+rVV10 without spin, then relaxed each glass's atoms and volume at 0 K. Springs kept the hot anions from pairing. So fast a quench leaves more disorder than a real glass has, and the composition may really crystallise or unmix.", "cell": "Number 1 of 6. One cell's values scatter about the glass's.", "atoms_in_the_cell": {"Al": 6, "Hf": 20, "O": 63, "Si": 2, "Zr": 5}, "structure": {"method": "A learned potential's quench, last relaxed in r²SCAN+rVV10 by our DFT code.", "cubic_cell_side_angstrom": 10.559, "positions_angstrom": {"Al": [[5.59, 4.87, 3.48], [5.25, 5.25, 0.44], [6.08, 8.01, 0.28], [8.19, 5.65, 1.27], [0.03, 10.51, 1.03], [3.94, 7.59, 8.75]], "Hf": [[10.21, 8.04, 9.9], [3.16, 5.15, 6.55], [8.52, 4.35, 4.06], [9.54, 1.12, 3.7], [5.37, 9.56, 3.02], [7.67, 1.13, 6.35], [5.67, 1.79, 9.44], [8.82, 8.27, 4.88], [2.12, 0.37, 4.12], [8.9, 6.15, 7.12], [3.22, 6.4, 3.45], [1.6, 8.16, 6.67], [0.55, 3.07, 6.82], [8.71, 3.27, 9.08], [0.28, 6.94, 2.12], [4.32, 2.72, 4.99], [2.36, 1.92, 9.49], [7.18, 8.98, 8.27], [4.02, 2.81, 1.64], [4.52, 0.07, 6.89]], "O": [[6.48, 0.36, 2.17], [8.2, 2.31, 4.74], [2.38, 7.83, 2.41], [3.54, 10.5, 2.66], [1.52, 9.51, 5.32], [8.97, 0.3, 1.81], [10.32, 4.23, 5.24], [4.86, 8.55, 1.41], [4.36, 5.05, 2.0], [9.15, 7.18, 0.87], [9.65, 10.01, 10.11], [9.44, 1.98, 7.15], [5.75, 10.49, 8.68], [9.88, 2.97, 2.9], [7.44, 7.68, 6.63], [2.71, 2.47, 3.24], [7.41, 1.44, 10.5], [7.28, 4.93, 7.59], [4.05, 5.96, 9.89], [0.67, 8.82, 1.03], [4.74, 3.79, 6.89], [7.24, 9.34, 0.16], [3.78, 8.68, 7.24], [3.09, 8.57, 9.91], [0.71, 0.38, 2.65], [9.52, 5.46, 2.59], [6.56, 6.39, 0.66], [5.35, 3.54, 0.08], [1.59, 5.35, 2.84], [4.0, 4.73, 4.55], [8.83, 10.34, 5.08], [3.94, 1.59, 8.28], [9.95, 4.54, 7.94], [8.71, 7.47, 8.71], [5.28, 2.92, 3.22], [5.08, 6.18, 6.68], [0.6, 1.69, 4.87], [5.19, 6.79, 3.85], [2.06, 3.93, 8.19], [6.48, 4.43, 5.09], [10.11, 8.13, 3.49], [8.48, 6.11, 5.1], [1.54, 0.44, 0.04], [1.41, 1.36, 7.74], [5.73, 1.5, 5.83], [2.49, 6.7, 5.35], [2.19, 3.62, 5.64], [8.53, 10.32, 7.73], [2.47, 3.52, 0.31], [7.07, 2.36, 8.08], [0.88, 6.44, 10.52], [7.14, 4.84, 2.61], [8.42, 4.46, 10.53], [10.3, 2.17, 9.62], [4.04, 1.32, 0.29], [4.48, 9.39, 4.84], [0.7, 9.02, 8.3], [3.27, 1.12, 5.59], [6.34, 9.75, 6.5], [6.96, 8.59, 4.02], [10.28, 7.48, 6.34], [2.51, 6.54, 7.99], [5.67, 7.84, 9.12]], "Si": [[6.02, 4.8, 6.62], [7.56, 0.2, 0.96]], "Zr": [[1.02, 3.61, 3.73], [5.64, 7.91, 5.56], [2.74, 9.38, 1.01], [10.31, 0.4, 8.44], [2.19, 5.23, 9.76]]}}, "density": {"method": "The volume that VASP's r²SCAN+rVV10 gave after the learned potential's quench.", "known_error": "It was 4% from the measured density (root mean square) in 45 oxide glasses and dense films.", "g_per_cm3": 7.41}, "thermal_conductivity": {"method": "Calculated by the harmonic theory of Allen and Feldman, in r²SCAN+rVV10 without spin, by our plane-wave PAW DFT code. That relaxed the cell's atoms again at its volume, to 0.003 eV/Å, and found its force constants by perturbation theory, at 500 eV and Γ. They were interpolated to 4×4×4 wavevectors, with the long-ranged forces of the Born charges. A mode's diffusivity sums its couplings to the others by the heat flux, and we gave that sum's delta function a Gaussian's standard deviation of 1.3 meV, which is four spacings of the lower half of the modes. The modes have Bose–Einstein statistics, and the structure is frozen at every temperature. Anharmonicity, the long free paths of sound waves, any electrons' heat and a film's interfaces are left out.", "known_error": "It usually reads low, and it failed its check on films. For about 55 bulk oxide glasses at room temperature, it gave a median 0.8 of the measured value, and 0.65 to 1.1 for eight in ten. About a quarter of those were measured as diffusivities, which we multiplied by our own heat capacities. For 19 oxide and nitride films the median was 0.8 too, but that range was 0.5 to 1.6, and it predicted the changes between one laboratory's films no better than assuming none. In–Zn and In–Ga–Zn oxides read 0.45 to 0.75, and no oxide of Hf or Zr could be checked. Other temperatures are nearly unchecked, and the cold values can be much lower still, as Si₃N₄'s was at 100 K.", "at_300_k_w_per_m_k": 0.796, "along_x_y_and_z_at_300_k_w_per_m_k": [0.823, 0.772, 0.792], "by_temperature_w_per_m_k": {"100 K": 0.367, "150 K": 0.519, "200 K": 0.639, "250 K": 0.729, "300 K": 0.796, "400 K": 0.881, "500 K": 0.93, "600 K": 0.959}}, "dielectric_response": {"method": "Perturbation theory in r²SCAN+rVV10 by our DFT code, on a shifted 2×2×2 mesh, with the ions' part from the harmonic modes at Γ. One soft mode can dominate that part in a cell.", "known_error": "These weren't themselves checked against measurements. In 356 oxide cells both constants were a median 2% above those of a method in VASP, whose static constant erred by about 25% against measured oxides. That one was 1.6 to 1.8 times too high for five of nine films with much La or Zr, and only 0.4 to 0.6 of the four highest measured constants, those of Nb₂O₅, SrTa₂O₆, LaLuO₃ and a bismuth borate.", "electronic_dielectric_constant": 3.99, "static_dielectric_constant": 17.0, "mean_born_charges_e": {"Al": 3.11, "Hf": 4.93, "O": -2.35, "Si": 3.52, "Zr": 4.76}}, "notes_on_the_results": {"remarks": ["1 of the 6 melts showed Bragg peaks at first, and ended amorphous only when cooled again, faster."]}, "run_times": ["r²SCAN+rVV10 relaxation, perturbation theory with a field and Allen–Feldman sums in our DFT code (96 atoms): 690 s on 16 vCPUs (AMD EPYC)."]}